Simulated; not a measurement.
{"formula": "Cr3Ir7", "space_group": "C2/m", "property": "Bader charges", "method": {"name": "r²SCAN, with Bader's analysis of the density", "program": "our DFT code", "known_error": "In our tests on over 100 crystals, our DFT code's and VASP's mean charges of an element differed by 0.01 e in the median, and by about 0.3 e at most, in perchlorates, where our DFT code's match a calculation with all the electrons."}, "notes": ["Sites are numbered by element in the order of the structure's list, and are given only where an element's atoms differ by 0.05 e or more.", "A Bader charge is not an oxidation state: in a salt it's usually smaller, and in an alloy it also counts how the atoms share the space.", "Our own script averages the atoms' charges, and gives any maximum of the density on a bond between two like atoms of a non-metal or metalloid to those atoms.", "Electrons between the atoms, as in an electride, count as an atom's unless the density has a maximum there.", "The values leave out spin–orbit coupling.", "The remaining notes are on the crystal's structure and ground state.", "r²SCAN puts the magnetic metals Cr, Fe and Co too low in energy beside many of their compounds, so one that has been made can seem unstable, most of all where that element is among its competing phases.", "r²SCAN can give a metal moments that are too large, or that the real one lacks, and can choose the wrong order."], "structure": {"cell": {"a": 13.75, "b": 3.814, "c": 5.376, "beta": 101.77}, "sites": [["Cr", "2a", 0, 0, 0], ["Cr", "4i", 0.196, 0, 0.6021], ["Ir", "2c", 0, 0, 0.5], ["Ir", "4i", 0.2015, 0, 0.1051], ["Ir", "4i", 0.3986, 0, 0.6985], ["Ir", "4i", 0.4002, 0, 0.1991]], "relaxed_in": "r²SCAN", "starting_structure": "a calculated one from the Alexandria database"}, "values": {"mean_charges_e": {"Cr": 1.08, "Ir": -0.46}, "charges_of_unlike_sites_e": {"Cr1": 1.13, "Cr2": 1.05, "Ir1": -0.4, "Ir2": -0.54, "Ir3": -0.52, "Ir4": -0.36}, "mean_basin_volumes_Å3": {"Cr": 9.0, "Ir": 15.8}}, "ground_state": {"method": "r²SCAN", "program": "our DFT code", "energy_above_hull_meV_per_atom": 9, "magnetic_order": "antiferromagnetic"}, "run_times": {"this_property": ["Our DFT code, r²SCAN single point with Bader charges (20 atoms, 336 k-points, spin-polarised): 1.7 min on 16 vCPUs (AMD EPYC)."]}}